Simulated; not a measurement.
{"formula": "Sc7Rh2Te2", "space_group": "Imm2", "property": "orbital make-up of the electronic states", "method": {"name": "r²SCAN, with Löwdin's projections of the states", "program": "our DFT code", "known_error": "In our tests on 61 crystals, our DFT code and VASP agreed within 0.05 eV on a centre and 1 point on a share nine times in ten, but another choice of orbitals often changes a share by 10 to 60% of itself, and typically moves a centre by 0.1 eV, or by 0.3 for an early metal's d and 0.7 for a metal's p."}, "notes": ["Our DFT code projects the states on free atoms' orbitals, made orthogonal by Löwdin's method, and our own script averages over energy, so counts and shares are approximate.", "A shell's centre is the mean energy of the middle 80% of its filled states, over all its element's atoms, and its marks are the means around their 10% and 90% points. Its count includes its share of the bonds, so a formally empty shell has one too.", "Energies are from the Fermi level, and states are counted down to −12 eV, or −17 for Sc 3d, Te 5s and Te 5p. A shell may have gaps between its marks, so its centre is a mean and needn't be a level. Weight in a distant band can pull a mark far out, and the centre too.", "Densities of states are of both spins, and are converged to about 5%, except beside narrow peaks and in dips. Those at the Fermi level are averaged over about 0.1 eV, so beside a steep edge they take in its tail.", "The rest of the states lies in shells that aren't named, such as most elements' outer s, or in no orbital, as between the atoms. Most metals' empty p shells aren't projected on, so their neighbours' counts and shares take in part of that weight.", "The d shell of Sc is wide enough to take in part of the neighbours' states, so its weight in the filled states and at the Fermi level can be too high.", "These states are calculated without spin–orbit coupling, which would split Te 5p."], "structure": {"cell": {"a": 3.734, "b": 14.591, "c": 8.899}, "sites": [["Sc", "2a", 0, 0, 0], ["Sc", "4d", 0, 0.132, 0.414], ["Sc", "4d", 0, 0.3154, 0.629], ["Sc", "4d", 0, 0.3534, 0.2667], ["Rh", "4d", 0, 0.2366, 0.9375], ["Te", "2a", 0, 0, 0.6633], ["Te", "2b", 0, 0.5, 0.7628]], "relaxed_in": "r²SCAN", "starting_structure": "a calculated one from the Alexandria database"}, "values": {"filled_shells": {"Sc 3d": {"electrons_per_atom": 1.8, "centre_eV": -1.74, "lower_mark_eV": -4.3, "upper_mark_eV": -0.2}, "Rh 4d": {"electrons_per_atom": 8.4, "centre_eV": -2.81, "lower_mark_eV": -3.4, "upper_mark_eV": -2.2}, "Te 5s": {"electrons_per_atom": 1.7, "centre_eV": -12.5, "lower_mark_eV": -13.1, "upper_mark_eV": -10.4}, "Te 5p": {"electrons_per_atom": 4.6, "centre_eV": -4.24, "lower_mark_eV": -5.6, "upper_mark_eV": -2.2}}, "states_at_the_fermi_level_per_eV_per_atom": 0.74, "mean_states_per_eV_per_atom_in_ranges_from_the_fermi_level": {"−1.5 to 0 eV": 0.63, "−0.3 to 0 eV": 0.81, "0 to 0.3 eV": 0.82, "0 to 1.5 eV": 0.98}, "shares_at_the_fermi_level_percent": {"Sc 3d": 78, "Rh 4d": 5, "Te 5p": 1, "the rest": 15}, "states_at_the_fermi_level_per_eV_per_atom_of_its_element": {"Sc 3d": 0.91, "Rh 4d": 0.2, "Te 5s": 0.009, "Te 5p": 0.042}}, "ground_state": {"method": "r²SCAN", "program": "our DFT code", "energy_above_hull_meV_per_atom": 4, "magnetic_order": "none"}, "notes_on_the_results": {"notes": ["Within 1.5 eV of the Fermi level the density of states, per eV and atom and averaged over about 0.1 eV, is highest (1.20) at +1.00 eV. Within 1.5 eV of the Fermi level it is lowest (0.19) at the lower end of that range."]}, "run_times": {"this_property": ["Our DFT code, r²SCAN single point with density of states (11 atoms, 10×10×10 k-mesh, 19×19×19 k-mesh for the density of states): 3.8 min on 16 vCPUs (AMD EPYC)."]}}